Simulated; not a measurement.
{"material": "I4/mcm Hf₂Ge(211) on Cmcm BaPd(010)", "family": "joints between two conductors", "design": {"substrate": "BaPd", "film": "Hf2Ge", "fit": 1}, "method": "One abrupt interface between two stoichiometric slabs in vacuum, at 0 K, with the film strained to the substrate. Indices are on the axes of each space group's standard setting. Each crystal was relaxed beforehand in r²SCAN+rVV10 in VASP. The learned potential PET-MAD ranked its faces and endings, and with D3 chose the arrangement, and but for magnetic metals and some other magnets set the film's thinning and inner displacements and each slab's far face, which DFT holds as they are. r²SCAN+rVV10 in our DFT code (PAW, 480 eV, dipole correction) relaxed up to 6 Å on each side of the interface, and the same atoms of each slab alone, for up to three pairs of endings. The values are those of the pair with the highest work of separation less the cost of its two cuts, which is the potential's less what the bare slabs gain in DFT.", "check_against_measurements": {"summary": "The works were compared with published values for 30 pairs. The 6 pairs of solid elements, whose values rest on estimated surface energies, were 0.27 J/m² off (root mean square), but the 24 of a metal on a carbide, nitride or boride, mostly measured as liquid drops and then raised by 28% (the median by which the solid metals' calculated surface energies exceed their liquids' measured surface tensions), were 1.3 J/m² too high on average, and their differences hardly beat predicting none (1.15 against 1.26 J/m²). The work functions of 41 faces, nearly all of elements, were 0.31 eV off, and 0.11 eV too low on average. Works between other compounds, and the distance, are unchecked. About a fifth of the library was added after this comparison: most of its magnets, ordered alloys and semimetals, every crystal of over 24 atoms, and those with Pr, Nd or a noble gas.", "properties": {"work of separation": {"bar": "missed, with an error in a change of 1.18 J/m², against a bar of 0.45 and 1.44 for predicting no change", "least_change_taken_as_resolved": "1.45 J/m²"}, "contact potential": {"bar": "missed, with an error in a change of 0.41 eV, against a bar of 0.30 and 0.82 for predicting no change", "least_change_taken_as_resolved": "0.45 eV"}}}, "warnings": ["Nothing tests how far the two crystals would react in time, or whether this interface could be grown. Other faces, endings or oxygen contents can give very different values."], "caution": "Some of these results are doubtful; see the notes after them.", "substrate": {"formula": "BaPd", "space_group": "Cmcm", "lattice_lengths_A": [4.395, 11.812, 4.611], "face": "(010)", "cells_in_the_ending": 1, "outer_planes_before_relaxing": "Ba, Pd at 0.8 Å, Pd at 2.5 Å", "on_the_relaxed_bare_face": "each element's outermost atom lies at a depth of 0.0 Å for Ba and 1.0 Å for Pd", "bare_work_function_eV": 2.14}, "film": {"formula": "Hf2Ge", "space_group": "I4/mcm", "lattice_lengths_A": [6.576, 6.576, 5.258], "face": "(211)", "cells_in_the_ending": 1, "outer_planes_before_relaxing": "HfGe, Hf₂ at 0.6 Å, HfGe at 1.2 Å, HfGe at 2.7 Å", "on_the_relaxed_bare_face": "each element's outermost atom lies at a depth of 0.0 Å for Ge and 0.6 Å for Hf", "note": "The lattice lengths are the unstrained crystal's, and the bare levels the strained film's.", "bare_work_function_eV": 4.22}, "fit": "2 cells of Hf₂Ge(211) on 4 of BaPd(010), with [11-3] along [100], in 81.1 Å² and 92 atoms; the film is strained by −3.9% and −4.8% in the plane and +2.7% along its normal", "values": {"work_of_separation_J_per_m2": 1.43, "shortest_distance_across_A": 2.6, "contact_potential_eV": 2.08}, "standard_errors": {}, "definitions": {"work_of_separation_J_per_m2": "The energy to part the interface into two relaxed slabs, with the film still strained.", "shortest_distance_across_A": "The shortest distance between an atom of the substrate and one of the film.", "contact_potential_eV": "The film's work function less the substrate's, on the bare faces that join."}, "search": ["the learned potential PET-MAD, with D3's dispersion, relaxed 32 placings, and has a work of separation of 1.61 J/m² for this one", "BaPd ends, before relaxing and in one cell of its face, in Ba, Pd at 0.8 Å, Pd at 2.5 Å", "Hf₂Ge ends, before relaxing and in one cell of its face, in HfGe, Hf₂ at 0.6 Å, HfGe at 1.2 Å, HfGe at 2.7 Å"], "other_endings": [], "bonding": "shortest distance across 2.60 Å (Ge–Pd, the film's atom first); contacts within 1.17 times their covalent radii and 0.7 Å of both atoms' shortest: Ge–Pd 4.9 per nm² at 2.60–2.64 Å, Hf–Pd 7.4 per nm² at 2.71–3.07 Å, Ge–Ba 2.5 per nm² at 3.22–3.74 Å, Hf–Ba 3.7 per nm² at 3.39–3.63 Å", "structure": {"cell_A": [[-8.789, 0.0, 0.0], [-4.395, -9.222, 0.0], [0.0, 0.0, 38.4]], "symbols": "Ba Pd Pd Ba Ba Pd Pd Ba Ba Pd Pd Ba Ba Pd Pd Ba Ba Pd Pd Ba Ba Pd Pd Ba Ba Pd Pd Ba Ba Pd Pd Ba Ge Hf Hf Hf Hf Ge Ge Hf Hf Hf Hf Ge Ge Hf Hf Hf Hf Ge Ge Hf Hf Hf Hf Ge Ge Hf Hf Hf Hf Ge Ge Hf Hf Hf Hf Ge Ge Hf Hf Hf Hf Ge Ge Hf Hf Hf Hf Ge Ge Hf Hf Hf Hf Ge Ge Hf Hf Hf Hf Ge", "substrate_atoms": 32, "positions_from_the_learned_potential_A": [[-6.59, -3.45, 7.41], [-8.79, -1.14, 8.39], [-8.79, -3.45, 9.89], [-6.59, -1.15, 10.73], [-8.77, -3.48, 13.27], [-6.6, -1.28, 14.05], [-6.62, -3.49, 15.95], [-4.38, -1.39, 16.4], [-2.2, -3.45, 7.41], [-4.4, -1.14, 8.39], [-4.39, -3.45, 9.89], [-2.2, -1.15, 10.73], [-4.4, -3.5, 13.25], [-2.21, -1.26, 14.03], [-2.15, -3.48, 16.05], [-8.86, -1.23, 16.39], [-6.59, -8.06, 7.41], [-8.79, -5.75, 8.39], [-8.79, -8.06, 9.89], [-6.59, -5.76, 10.73], [-8.8, -8.06, 13.4], [-6.59, -5.68, 14.09], [-6.43, -8.13, 17.5], [-4.28, -5.69, 16.55], [-10.99, -8.06, 7.41], [-4.4, -5.75, 8.39], [-4.39, -8.06, 9.89], [-10.99, -5.76, 10.73], [-4.4, -8.04, 13.44], [-10.95, -5.62, 14.04], [-10.99, -8.56, 17.74], [-8.72, -5.66, 16.57], [-8.53, -7.2, 30.99], [-1.8, -3.3, 30.46], [-2.47, -0.11, 30.21], [-7.84, -4.62, 30.02], [-10.65, -6.03, 29.67], [-4.14, -2.18, 29.57], [-1.94, -1.84, 28.13], [-8.52, -7.25, 27.93], [-9.18, -4.01, 27.58], [-3.5, -3.91, 27.42], [-6.36, -5.31, 27.08], [-10.76, -6.08, 26.81], [-8.58, -5.76, 25.53], [-2.0, -1.94, 25.29], [-4.85, -3.31, 24.96], [-7.94, -3.23, 24.76], [-10.8, -4.61, 24.43], [-6.41, -5.39, 24.19], [-2.04, -0.47, 22.9], [-8.63, -5.84, 22.64], [-9.28, -2.64, 22.29], [-3.59, -2.54, 22.14], [-6.49, -3.91, 21.74], [-10.85, -4.69, 21.55], [-8.67, -4.41, 20.07], [-2.11, -0.58, 20.04], [-7.07, -6.49, 19.65], [-10.38, -6.46, 19.53], [-2.18, -3.3, 19.05], [-6.36, -3.89, 18.55], [-6.33, -2.58, 30.99], [-4.0, -7.91, 30.46], [-4.66, -4.72, 30.21], [-5.64, -0.01, 30.02], [-8.45, -1.42, 29.67], [-6.34, -6.79, 29.57], [-4.14, -6.45, 28.13], [-6.33, -2.64, 27.93], [-11.38, -8.62, 27.58], [-5.7, -8.52, 27.42], [-4.16, -0.7, 27.08], [-8.56, -1.47, 26.81], [-6.38, -1.15, 25.53], [-4.2, -6.55, 25.29], [-7.05, -7.92, 24.96], [-10.14, -7.84, 24.76], [-13.0, -9.22, 24.43], [-4.21, -0.78, 24.19], [-4.24, -5.06, 22.91], [-6.44, -1.26, 22.67], [-11.5, -7.22, 22.34], [-5.8, -7.14, 22.15], [-8.64, -8.51, 21.78], [-8.67, -0.09, 21.62], [-10.86, -8.99, 20.33], [-4.35, -5.1, 20.12], [-4.95, -1.89, 19.76], [-8.06, -1.84, 19.61], [-4.37, -7.91, 19.24], [-8.63, -8.51, 18.84]], "relaxed_positions_A": [[-6.59, -3.45, 7.41], [-8.79, -1.14, 8.39], [-8.79, -3.45, 9.89], [-6.59, -1.15, 10.73], [-8.79, -3.47, 13.27], [-6.61, -1.31, 14.05], [-6.65, -3.44, 16.0], [-4.37, -1.39, 16.4], [-2.2, -3.45, 7.41], [-4.4, -1.14, 8.39], [-4.39, -3.45, 9.89], [-2.2, -1.15, 10.73], [-4.39, -3.49, 13.26], [-2.21, -1.28, 14.03], [-2.11, -3.5, 16.12], [-8.88, -1.17, 16.41], [-6.59, -8.06, 7.41], [-8.79, -5.75, 8.39], [-8.79, -8.06, 9.89], [-6.59, -5.76, 10.73], [-8.8, -8.05, 13.41], [-6.57, -5.62, 14.1], [-6.44, -8.09, 17.51], [-4.28, -5.68, 16.54], [-10.99, -8.06, 7.41], [-4.4, -5.75, 8.39], [-4.39, -8.06, 9.89], [-10.99, -5.76, 10.73], [-4.39, -8.04, 13.42], [-10.94, -5.59, 14.07], [-10.99, -8.51, 17.75], [-8.7, -5.68, 16.59], [-8.53, -7.21, 31.02], [-1.8, -3.31, 30.49], [-2.47, -0.13, 30.25], [-7.84, -4.63, 30.05], [-10.65, -6.05, 29.7], [-4.14, -2.19, 29.6], [-1.94, -1.85, 28.17], [-8.52, -7.27, 27.96], [-9.19, -4.02, 27.62], [-3.5, -3.92, 27.46], [-6.36, -5.32, 27.11], [-10.76, -6.1, 26.85], [-8.58, -5.77, 25.56], [-2.0, -1.95, 25.33], [-4.85, -3.33, 24.99], [-7.94, -3.24, 24.8], [-10.8, -4.62, 24.46], [-6.41, -5.41, 24.22], [-2.03, -0.48, 22.93], [-8.63, -5.86, 22.66], [-9.29, -2.65, 22.32], [-3.6, -2.56, 22.19], [-6.49, -3.92, 21.77], [-10.85, -4.7, 21.57], [-8.68, -4.4, 20.1], [-2.1, -0.58, 20.06], [-7.09, -6.51, 19.71], [-10.4, -6.46, 19.54], [-2.2, -3.31, 19.08], [-6.35, -3.88, 18.59], [-6.33, -2.6, 31.02], [-4.0, -7.92, 30.49], [-4.67, -4.74, 30.25], [-5.64, -0.02, 30.05], [-8.45, -1.44, 29.7], [-6.34, -6.8, 29.6], [-4.14, -6.46, 28.17], [-6.33, -2.66, 27.96], [-11.38, -8.63, 27.62], [-5.7, -8.54, 27.46], [-4.16, -0.71, 27.11], [-8.56, -1.48, 26.85], [-6.38, -1.16, 25.56], [-4.2, -6.56, 25.33], [-7.05, -7.94, 24.99], [-10.14, -7.85, 24.8], [-13.0, -9.23, 24.46], [-4.21, -0.79, 24.22], [-4.24, -5.07, 22.93], [-6.43, -1.28, 22.7], [-11.51, -7.23, 22.35], [-5.8, -7.16, 22.19], [-8.64, -8.53, 21.81], [-8.67, -0.1, 21.64], [-10.86, -9.01, 20.34], [-4.35, -5.11, 20.13], [-4.93, -1.89, 19.77], [-8.07, -1.84, 19.63], [-4.4, -7.91, 19.28], [-8.62, -8.54, 18.86]], "largest_force_eV_per_A": 0.029}, "notes_on_the_results": {"warnings": ["The joined cell has rearranged, moving an atom of Pd in BaPd by 2.0 Å, and another search could end elsewhere.", "The crystals have begun to react or mix, and the values include that. These atoms have lost at least half of their shortest bonds to their own crystal, and are bonded to the other: 1 Pd of BaPd (from Pd to Ge)."]}, "run_times": ["structure search with the learned potential PET-MAD and D3 (92 atoms): 153 s on 16 vCPUs (AMD EPYC).", "r²SCAN+rVV10 relaxation of a slab in our DFT code, 2 runs (60 to 92 atoms): 74 to 296 s each on 16 vCPUs (AMD EPYC).", "r²SCAN+rVV10 single point of a slab in our DFT code, 2 runs (60 to 92 atoms): 132 to 344 s each on 16 vCPUs (AMD EPYC, Intel Xeon).", "r²SCAN+rVV10 relaxation of a slab in our DFT code (32 atoms): 75 s on 16 vCPUs (AMD EPYC).", "r²SCAN+rVV10 single point of a slab in our DFT code (32 atoms): 86 s on 16 vCPUs (AMD EPYC)."]}